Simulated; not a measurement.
{"formula": "TlCdInBr4", "space_group": "P2_1/m", "property": "electric field gradients and quadrupole couplings", "method": {"name": "r²SCAN+rVV10", "program": "dft", "known_error": "In our tests on 74 crystals, 83 quadrupole couplings of various elements lay typically 10% from the measured ones, and within 25% four times in five, though small ones can be far off."}, "notes": ["The gradients are for atoms at rest. Vzz is the tensor's principal value of largest size. A coupling is the size of eQVzz/h, for the isotope's tabulated quadrupole moment Q (Stone, IAEA, INDC(NDS)-0833, 2021). A site's number counts its element's sites in the structure's order.", "Spin–orbit coupling is left out, which can move the gradients at and beside Tl and In. In our tests it moved some heavy elements' by next to nothing, and Bi's in Bi₂Se₃ by over half.", "We haven't compared a gradient at Tl with measurement, so the known error doesn't cover it.", "The remaining notes are on the crystal's structure and ground state.", "Without spin–orbit coupling, the gap in r²SCAN+rVV10 of a halide of Tl or Pb is typically about 10% too narrow.", "With spin–orbit coupling a gap in r²SCAN+rVV10 is usually too narrow, so it needn't be nearer the real one than the gap without."], "caution": "Some of these results are doubtful; see the notes after them.", "structure": {"cell": {"a": 7.465, "b": 7.389, "c": 8.918, "beta": 107.83}, "sites": [["Tl", "2e", 0.2234, 0.25, 0.055], ["Cd", "2e", 0.7693, 0.25, 0.2001], ["In", "2e", 0.2487, 0.25, 0.5585], ["Br", "2e", 0.5707, 0.25, 0.3911], ["Br", "2e", 0.5834, 0.25, 0.9035], ["Br", "4f", -0.0196, 0.0107, 0.7329]], "relaxed_in": "r²SCAN+rVV10", "starting_structure": "a calculated one from the Alexandria database"}, "values": {"sites": {"Tl": {"Vzz_1e21_V_per_m2": 6.29, "asymmetry": 0.9}, "Cd": {"Vzz_1e21_V_per_m2": 4.17, "asymmetry": 0.1}, "In": {"Vzz_1e21_V_per_m2": -1.93, "asymmetry": 0.84, "isotope": "115In", "quadrupole_coupling_size_MHz": 36.1, "highest_NQR_line_MHz": 5.66}, "Br1": {"Vzz_1e21_V_per_m2": 25.5, "asymmetry": 0.08, "Vzz_axis": "towards a neighbouring Cd", "isotope": "79Br", "quadrupole_coupling_size_MHz": 191, "highest_NQR_line_MHz": 95.4}, "Br2": {"Vzz_1e21_V_per_m2": 23.7, "asymmetry": 0.07, "Vzz_axis": "towards a neighbouring Cd", "isotope": "79Br", "quadrupole_coupling_size_MHz": 177, "highest_NQR_line_MHz": 88.6}, "Br3": {"Vzz_1e21_V_per_m2": 12.3, "asymmetry": 0.13, "Vzz_axis": "towards a neighbouring Cd", "isotope": "79Br", "quadrupole_coupling_size_MHz": 91.7, "highest_NQR_line_MHz": 46.0}}}, "ground_state": {"method": "r²SCAN+rVV10", "program": "dft", "energy_above_hull_meV_per_atom": 70, "magnetic_order": "none"}, "notes_on_the_results": {"notes": ["By Löwdin's projections, Br1's p orbital along the axis of Vzz holds 1.72 electrons, and the two across it 1.89 each on average; Br2's p orbital along the axis of Vzz holds 1.74 electrons, and the two across it 1.89 each on average; Br3's p orbital along the axis of Vzz holds 1.80 electrons, and the two across it 1.82 each on average. These counts move charge from anions to cations, so they compare only between sites with like neighbours, and to about 0.03 electron. In our tests an imbalance of under 0.2 electron followed the gradient poorly.", "Where the asymmetry is near 1, Vzz's sign and axis say little."]}, "run_times": {"this_property": ["r²SCAN+rVV10 single point with electric field gradients (14 atoms, 90 k-points): 12 s on 16 vCPUs (Intel Xeon).", "r²SCAN+rVV10 single point (14 atoms, 90 k-points): 44 s on 16 vCPUs (Intel Xeon).", "Together these used 15 vCPU-minutes."]}}